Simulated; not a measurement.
{"step": "SiHF* → SiH* + F*", "face": "CsCl-type RuSi(110)", "about": "Part of a network of reactions for the thermal atomic layer deposition of RuSi on itself. The slab was cut from the crystal at rev-vdW-DF2's lattice (a = 2.931 Å), and is 6.3 Å thick, with its lowest 50% of atoms held and Ru and Si outermost. In rev-vdW-DF2 it had the lowest surface energy of 8 endings of 5 low-index faces that aren't polar, each in its smallest cell, at chemical potentials midway between those of the film's equilibria with its two neighbouring solids. In rev-vdW-DF2's tests of this slab with Cl, CO and an adatom, a finer k-mesh than the energies' moved an energy of adsorption by up to 0.03 eV (1.5%), a wider cell (where the site was the same) by 0.02 eV (1.1%), and more held layers by 0.04 eV (2.2%), where the percentages are of those energies' mean size. The film is taken to be this form of the crystal, though it may grow in another, or be amorphous.", "method": "Plane-wave PAW DFT in our DFT code. rev-vdW-DF2 made the structures and vibrations, from starts that learned potentials proposed, and r²SCAN+rVV10, optB88-vdW and RPBE are single points on those structures. optB88-vdW is close kin to rev-vdW-DF2, so their agreement shows little, and RPBE has no dispersion, so it binds large fragments too weakly. A star marks what is adsorbed. Each fragment is alone in its cell on a clean face, where a film that grows is crowded and rough. Energies are electronic, with no zero-point energy unless they say so. The slab is Ru32Si32, with its lowest 32 atoms held, in a cell of 0.97 nm² by 22.5 Å, with a dipole correction. Its k-mesh is 2×2 shifted for structures and 3×3 for energies, which are extrapolated from a Gaussian smearing of 0.2 eV. Each energy had a search for lower electronic states. rev-vdW-DF2's also tested for a magnet, and the other methods have spin only where it found one. Wavenumbers are with the slab held still, so by the reduced mass the stretch of a bond to one of its atoms is too low, by up to about half where that atom is much the lighter. Reactants and products are each at their lowest found, and apart, from runs that aren't among those timed here. Atoms count as bonded within 1.22 times the sum of their covalent radii plus 0.1 Å, and hollows of different stacking aren't told apart.", "search": "The learned potential PET-MAD began 18 scans and 40 guesses with the bonds half made, and refined the lowest, which it also tried at 24 other places. Another learned potential climbed from 32 copies of the lowest tops. DFT tried 1 of the lowest paths, and a lower one may exist. Moves between sites and conformers are taken to be faster than the step. One calculator jumped between all these structures, which is the likely cause of any warning on its trajectory's energy.", "known_errors": ["Against 15 barriers of small molecules on Ru, Rh, Ir and NiAl, derived from measurements (three are those of functionals that match molecular beams, one of them RPBE), the mean absolute error was 0.41 eV (46% of the mean size) in rev-vdW-DF2, 0.50 (55%) in r²SCAN+rVV10, 0.35 (39%) in optB88-vdW and 0.16 (18%) in RPBE. On average rev-vdW-DF2 put the 7 from the gas 0.56 eV (77%) too low, the 5 splittings on the surface 0.29 eV (31%) too low and the 3 recombinations 0.28 eV (22%) too high. In rev-vdW-DF2, 29 differences between them of over 0.2 eV (0.87 on average) were 58% off, and 86% had the right sign. So rev-vdW-DF2 missed our pass mark (0.2 eV and 25%, with differences under 50% off and 85% right in sign). RPBE met it. Trends between faces are barely tested. No measured case had a halogen, a precursor or a large ligand, or was on Mo or a silicide.", "A random 162 steps were searched again on PET-MAD alone, about three times as hard and from another seed. In rev-vdW-DF2 its top was over 0.1 eV lower (about 14% of a typical barrier) in 24, and that much higher in 11. Only 10 of the lower ones were converged saddles that lead to the products, and those were at most 0.5 eV lower.", "As a test of the program alone, VASP made r²SCAN+rVV10 single points on the same structures for 1099 steps of smaller fragments without spin. Its barriers differed from our DFT code's by a mean 0.004 eV (0.6% of their mean size), and by at most 0.03."], "outcome": "The top is a saddle that was converged on DFT's forces, with a negative curvature along its mode. DFT relaxations from its two sides gave the structures before and after it. Those could stop at 0.05 eV/Å, so either may be a shelf and no true minimum.", "top_above_the_reactants_eV": {"rev-vdW-DF2": 0.73, "r²SCAN+rVV10": 0.8, "optB88-vdW": 0.66, "RPBE": 0.79, "range": "0.14 eV, 19% of their mean size (0.14 eV without RPBE)"}, "reaction_energy_eV": {"rev-vdW-DF2": 0.76, "r²SCAN+rVV10": 0.8, "optB88-vdW": 0.68, "RPBE": 0.77, "range": "0.12 eV, 16% of their mean size (0.12 eV without RPBE)", "signs": "agree"}, "rates": {"about": "By transition-state theory, at kT/h over the highest in free energy of the top and the two sides, with no tunnelling, diffusion or count of equivalent paths. Where two fragments meet, a constant is per site, and is to be multiplied by both coverages. The adsorbate's atoms vibrate harmonically on a rigid slab, with imaginary modes and those under 50 cm⁻¹ raised to that, which understates the entropy of what is loosely bound.", "°C": [200, 300, 400], "forward": {"rev-vdW-DF2_zero_point_change_to_the_top_eV": -0.03, "rev-vdW-DF2_prefactor_over_the_top_at_300_°C_per_s": "1.8e+12", "log10_rate_constant_per_s": {"rev-vdW-DF2": [4.8, 6.1, 7.0], "r²SCAN+rVV10": [4.1, 5.6, 6.6], "optB88-vdW": [5.5, 6.7, 7.6], "RPBE": [4.2, 5.6, 6.6], "range": [1.4, 1.1, 1.0], "range_without_RPBE": [1.4, 1.1, 1.0]}}, "backward": {"rev-vdW-DF2_zero_point_change_to_the_top_eV": 0.0, "rev-vdW-DF2_prefactor_over_the_top_at_300_°C_per_s": "2.0e+12", "log10_rate_constant_per_s": {"rev-vdW-DF2": [12.6, 12.5, 12.5], "r²SCAN+rVV10": [12.3, 12.3, 12.3], "optB88-vdW": [12.5, 12.5, 12.4], "RPBE": [12.1, 12.2, 12.2], "range": [0.5, 0.3, 0.3], "range_without_RPBE": [0.3, 0.2, 0.2]}}}, "in_rev-vdW-DF2": {"apart": {"SiHF*": "Si to 2 Ru and 1 Si", "F*": "F to 1 Si", "SiH*": "Si to 2 Ru and 1 Si"}, "along_the_path": {"before": {"eV_against_the_top_on_the_structures_mesh": -0.77, "parting_F1–Si2_Å": 1.63, "bonded": "Si to 2 Ru and 1 Si"}, "top": {"eV_against_the_top_on_the_structures_mesh": 0.0, "parting_F1–Si2_Å": 2.51, "bonded": "F to 1 Si; Si to 2 Ru and 2 Si"}, "after": {"eV_against_the_top_on_the_structures_mesh": 0.0, "parting_F1–Si2_Å": 2.68, "bonded": "F to 1 Si; Si to 2 Ru and 2 Si"}}, "at_the_top": {"bonds_to_the_slab_Å": {"F1–Si(s)": [1.68], "Si2–Ru(s)": [2.33, 2.33], "Si2–Si(s)": [2.58, 2.75]}, "own_bonds_Å": {"Si2–H3": 1.5}, "bader_charge_e": -0.32, "bader_charges_e": {"F1": -0.88, "Si2": 1.15, "H3": -0.6}, "work_function_eV": {"clean": 5.14, "with_it": 5.13}, "d_band_centre_of_the_bonded_atoms_when_clean_eV": -1.33, "largest_move_of_a_slab_atom_Å": 0.62, "wavenumbers_cm-1": "61 139 148 235 367 481 482 545 2106", "structure_Å": "F1 0.00 0.00 2.29; Si2 -2.00 1.41 1.71; H3 -2.24 1.58 3.18; Si(s) 0.06 -0.05 0.61; Si(s) -3.53 2.49 -0.06; Ru(s) -2.53 0.01 -0.07; Ru(s) -0.85 2.37 -0.07"}}, "doubts": ["Some of these results are doubtful; see the notes after them."], "notes_on_the_results": {"doubts": ["On a rigid slab the saddle has no imaginary mode, so its lowest one is left out of the rates."]}, "run_times": ["a search for a fragment's poses with the learned potential PET-MAD (67 atoms): 115 s on 16 vCPUs (AMD EPYC).", "a search for a step's saddles with the learned potential PET-MAD (67 atoms): 513 s on 16 vCPUs (Intel Xeon).", "rev-vdW-DF2 search for a saddle and its ends in our DFT code, with the learned potential PET-MAD choosing the steps (67 atoms): 171 s on 16 vCPUs (AMD EPYC).", "rev-vdW-DF2 relaxation of a slab in our DFT code (64 atoms): 22 s on 16 vCPUs (AMD EPYC).", "rev-vdW-DF2 single point on a slab in our DFT code, with a search for lower electronic states, 3 runs (64 to 67 atoms): 13 to 137 s each on 16 vCPUs (AMD EPYC).", "r²SCAN+rVV10 single point on a slab in our DFT code, with a search for lower electronic states, 2 runs (64 to 67 atoms): 57 to 152 s each on 16 vCPUs (AMD EPYC, Intel Xeon).", "optB88-vdW single point on a slab in our DFT code, with a search for lower electronic states, 2 runs (64 to 67 atoms): 25 to 27 s each on 16 vCPUs (AMD EPYC).", "RPBE single point on a slab in our DFT code, with a search for lower electronic states, 2 runs (64 to 67 atoms): 15 to 79 s each on 16 vCPUs (AMD EPYC, Intel Xeon).", "searches for saddles and their ends with a learned potential, and not DFT (67 atoms): 5 s on one shared H100.", "rev-vdW-DF2 force constants of an adsorbate by finite differences in our DFT code (67 atoms): 124 s on 16 vCPUs (AMD EPYC)."]}